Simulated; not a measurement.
{"formula": "TlNi2S2", "space_group": "I4/mmm", "property": "magnetocrystalline anisotropy and orbital moments", "method": {"name": "r²SCAN with spin–orbit coupling, in the projected form, by second variation, summed by tetrahedra", "program": "dft", "known_error": "On 20 ferromagnetic metals in our tests, given their measured structures and orders, it had the measured easy direction for 16 and the anisotropy constant within a factor of two for 10, but another order can reverse its sign. r²SCAN has no unique form for spins that can tilt. On 60 random magnets with small cells, in the DFT code but with smearing, older PAW data and coarser k-meshes, the spin–orbit part in its multicollinear form, which we trust less, differed from the projected form's by a median of 21%, and had the other sign for 6. In the projected form, second variation came within 10% of self-consistent runs for 56 of the 58 of those that had both."}, "notes": ["With so heavy an element, second variation can be a third off a self-consistent result.", "The anisotropy is for 0 K, and includes the dipolar energy. We haven't tested the orbital moments against measurements.", "The remaining notes are on the crystal's structure and ground state.", "r²SCAN can give a metal moments that are too large, or that the real one lacks, and can choose the wrong order."], "caution": "The crystal's structure or ground state is in some doubt; see the notes after the results.", "values": {"anisotropy_constant_MJ_per_m3": 2.34, "anisotropy_energy_meV_per_magnetic_atom": 0.67, "easy_axis": "c", "direction_is_clear_of_the_k_point_error": true, "orbital_moments_μB": {"spins along c": {"Ni": 0.096, "S": -0.005}, "spins along a": {"Ni": 0.055, "S": -0.001}}}, "structure": {"cell": {"a": 3.671, "c": 13.64}, "sites": [["Tl", "2a", 0, 0, 0], ["Ni", "4d", 0, 0.5, 0.25], ["S", "4e", 0, 0, 0.3484]], "relaxed_in": "r²SCAN", "starting_structure": "a measured one from the Crystallography Open Database"}, "ground_state": {"method": "r²SCAN", "program": "dft", "energy_above_hull_meV_per_atom": 55, "magnetic_order": "antiferromagnetic", "kind_of_order_is_decided_in_this_method": false}, "notes_on_the_results": {"notes": ["In the calculated order, spins are parallel out to 5.80 Å, and opposed in all of the Ni–Ni pairs at 6.82 Å and in all at 7.30 Å. The real crystal's pattern can be another.", "Spin–orbit coupling is added to the collinear state by second variation. In r²SCAN the spin moments within atomic spheres are Ni ±1.01, S ±0.19 μB.", "The easy axis is c. Spins at right angles to it, along a, cost 0.67 meV per magnetic atom more, so K = 2.34 MJ/m³, to within about 0.11 from the k-points and how they are summed.", "In meV per magnetic atom, the energy along a less that along c is made of +0.63 from spin–orbit coupling in second variation with smearing, +0.06 from removing the smearing and −0.02 from the dipolar fields between the atoms (without a sample's shape). Half the change in each element's spin–orbit energy is Tl +0.09, Ni +0.58, S −0.05. That splits what two elements cause together equally between them, and would add up to the first part if second order were exact.", "Orbital moments are means over a site's atoms, projected on orthogonalised (Löwdin) atomic orbitals, in second variation, and positive where parallel to the atom's spin.", "The dipolar part is summed over the spin density of the run without spin–orbit coupling. It leaves out each atom's field on itself, taking an atom to be all the points that lie nearest to it.", "In its projected form, r²SCAN sees the spin density only along the direction that is being tested, so a tilt of the spins away from that direction has no exchange field.", "The finest k-mesh has 1,600 points. The directions' energies are summed on it by tetrahedra, which have no smearing but converge more slowly with the k-mesh. The density, the spin and orbital moments and the elements' shares have a Gaussian smearing of 0.1 eV. The PAW data and the cutoff, of 528 eV, are the defaults of the DFT code.", "The remaining notes are on the crystal's structure and ground state.", "Its cell's c ends 7% longer than in the measured structure from which it began, which is beyond the usual error.", "The magnetic order is undecided, since the lowest states are too close to rank with confidence."]}, "run_times": {"this_property": ["r²SCAN single point (10 atoms, 200 k-points, spin-polarised): 31 s on 4 vCPUs (Intel Xeon).", "NumPy and SciPy, dipolar sum over the spin density: 6 s on 4 vCPUs (Intel Xeon).", "r²SCAN single point with force-theorem magnetic anisotropy, continued from the converged state (10 atoms, 200 k-points, 1,600-point k-mesh for the non-self-consistent bands, spin-polarised): 3.9 min on 4 vCPUs (Intel Xeon).", "Together these used 18 vCPU-minutes."]}}